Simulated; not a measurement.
{"formula": "YSc5N6", "space_group": "C2/m", "property": "point defect", "of": {"defect": "Cr on Sc's site", "site": ["Sc", "4h", 0, 0.1689, 0.5]}, "method": {"name": "HSE06 supercell at one k-point, with the atoms held where r²SCAN left them after a search in PBEsol, and corrected for its size", "program": "VASP 6.6.1, with our DFT code for the band gap and the permittivities, and pydefect 0.10.1 for the correction", "known_error": "Twelve levels of V to Ni in five semiconductors, none an oxide or halide, lay 0.2 eV too near the valence band on average and up to 0.75."}, "notes": ["VASP then ran HSE06 on five of the defect's structures and on the perfect cell, with the atoms held. Those are the states that were stable in r²SCAN or might become so, with any other spin that lay lowest in PBEsol but that neither of the two could hold, and the hybrid hasn't tested any other charge. The valence-band top is the perfect cell's highest level, moved by r²SCAN's step from its k-point to the true top, and the gap of 1.0 eV is HSE06's by our DFT code.", "Where Cr has a partly filled d or f shell, its levels are less sure, since its structures and spins come from semilocal functionals, and a hybrid too can misplace such a shell.", "Only the nearest neighbours are listed, so longer bonds may be left out."], "caution": "Some of these results are doubtful; see the notes after them.", "structure": {"cell": {"a": 5.6, "b": 9.701, "c": 5.595, "beta": 109.46}, "sites": [["Y", "2a", 0, 0, 0], ["Sc", "2d", 0, 0.5, 0.5], ["Sc", "4g", 0, 0.3337, 0], ["Sc", "4h", 0, 0.1689, 0.5], ["N", "4i", 0.2582, 0, 0.7446], ["N", "8j", 0.2434, 0.3284, 0.7453]], "relaxed_in": "r²SCAN", "starting_structure": "a calculated one from the Alexandria database"}, "values": {"host_band_gap_eV": 0.95, "stable_charges": [0], "transition_levels": []}, "ground_state": {"method": "r²SCAN", "program": "our DFT code", "energy_above_hull_meV_per_atom": 39, "magnetic_order": "none"}, "notes_on_the_results": {"notes": ["Charges from +3 to −1 were calculated, in a supercell of 72 atoms whose images lie 9.7 Å apart. There, at one mean-value k-point, away from Γ, VASP relaxed 31 defect structures with PBEsol, and then, with r²SCAN, the best at each charge that the defect held. A relaxation stops, often at its first step in the second functional, once it is predicted to gain under 4 meV more in the first or 8 meV in the second, and that gain is counted. One that runs out of steps may have up to 50 meV left. The size correction (after Kumagai and Oba) uses a static permittivity of 61 to 68 by axis. Of three sites it is on the one that is lowest at a charge of +3, by 0.06 and 0.17 eV in PBEsol. Its other charges were started only there, and on another site its levels may differ.", "The defect is neutral at every Fermi level, with no level found in the gap. No positive state was found to be stable in the gap (though the crossing (+1/0) lies only 0.19 eV inside the valence band). No negative state was found to be stable in the gap.", "Counting from the valence-band top, the study from r²SCAN's energies, in the same gap, has (+3/+2) at 0.01 eV; (+2/+1) at 0.09 eV; (+1/0) at 0.14 eV.", "At a charge of 0, with three unpaired electrons and 93% of the atoms' spin on one Cr, it has 6 N at 2.14 to 2.30 Å, where Sc had 6 N at 2.21 to 2.31 Å.", "In HSE06 some of the charge is in a band at a charge of −1, so that state is left out.", "At a charge of +2, HSE06 leaves a force of 0.7 eV/Å, net of any in the perfect cell, on an atom of a localised state that misses being stable by 0.45 eV, so that state might gain up to some tenths of an eV by relaxing.", "The remaining notes are on the crystal's structure and ground state.", "In r²SCAN, a gap as narrow as this crystal's is often half the real one, or less."]}, "run_times": {"this_property": ["Our DFT code, r²SCAN single point (12 atoms, 4×4×4 k-mesh): 7 s on 4 vCPUs (Intel Xeon 6975P-C).", "Our DFT code, HSE06 single point with band energies (12 atoms, 5×5×5 k-mesh, bands at 2 k-points): 1.9 min on 16 vCPUs (Intel Xeon).", "Our DFT code, r²SCAN single point with band energies (12 atoms, 135 k-points, bands at 4 k-points): 12 s on 4 vCPUs (Intel Xeon 6975P-C).", "Our DFT code, r²SCAN DFPT Γ-point phonons, permittivity and Born charges with their ground state (12 atoms, 180 k-points, 8×8×8 k-mesh for the density and further k-points of its own for the field's response): 1.9 min on 16 vCPUs (AMD EPYC).", "pydefect, finite-size charge corrections, 36 runs: 1 to 4 s each on 4 vCPUs, summing to 87 s.", "Its runs, timed or not, include those on the perfect crystal, and the semilocal search for the defect's structures."]}}